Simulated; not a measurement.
{"material": "amorphous SiO₂/largely crystalline HfO₂ with an oxide layer of 50% Al and 50% Lu", "family": "dipole layers between amorphous silica and largely crystalline hafnia", "design": {"dopant": "Al", "codopant": "Lu", "share": 50}, "added_cations_1e14_per_cm2": {"Al": 3.63, "Lu": 3.63}, "method": "Learned potentials made this structure. NEP89 quenched the two films, and PET-MAD relaxed them, and then, with every mass set to 25 u, melted the middle of the stack at 5000 K, held it at 3200 K for 4.5 ps, cooled it to 1400 K in 9 ps and then to 100 K, and relaxed it. r²SCAN at 500 eV (PAW, Γ point, dipole correction) then relaxed it for up to 12 steps, towards 0.12 eV/Å. Atoms tagged 0 stayed where the potentials put them, and those tagged 2 moved as one body. The undoped stacks' and crystalline oxides' values were calculated beforehand in the DFT code, with the same PAW files. A threshold shift is the vacuum step of a blank, which is the same stack with a layer of HfO₂, less this stack's.", "check_against_measurements": "This method missed its check: for six elements, differences between mean shifts were 0.32 V off, where 0.25 was allowed and predicting no change gives 0.44. That supports a large change's direction, and not its size. The other quantities are unchecked. Measured with Al alone, in other stacks: +40 mV for each 10¹⁴/cm² (Suarez-Segovia et al., IEEE Electron Device Letters), and +0.12 V for 0.56 nm of its oxide (Zheng et al., IEEE Transactions on Electron Devices, 2022). No measured shift was compared for Lu.", "limits": "There is no silicon channel, gate metal or fixed charge, and the layer was put at the interface by hand. The potentials have no explicit long-range electrostatics. PET-MAD's energies favour large dipoles more than r²SCAN's do, so it probably exaggerates differences between layers. The slab's free faces can set its gap. The melt's height is fixed by an assumed volume for each oxide, which the added thickness mostly repeats.", "note": "This is one small glass. Its step scatters from glass to glass by 0.6 to 1.2 V, depending on the layer, so only the mean of many is a prediction. A state's shares are as the DFT code divides it among the atoms, and another division would give other shares.", "zero_of_the_shifts": "The blank only adds HfO₂ to HfO₂, which should shift nothing, yet its vacuum step lies 0.26 ± 0.05 V from that of the stack with no layer, for an unknown cause. So the zero of these shifts is unsure by about that much, and those from the blank were mostly more negative than the measured ones. This layer's mean shift is negative from the blank and positive from the stack with no layer, so the calculation doesn't show which way it moves a threshold.", "threshold_shift_of_all_cells_V": {"mean": -0.135, "standard_error": 0.084, "cells": 128, "mean_from_the_stack_with_no_layer": 0.13}, "r2SCAN": {"vacuum_step_hafnia_less_silica_eV": -1.226, "slab_gap_eV": 4.559, "highest_filled_state_shares": {"O": 0.95, "Si": 0.0, "Hf": 0.05, "Al": 0.0, "Lu": 0.0}, "lowest_empty_state_shares": {"O": 0.4, "Si": 0.0, "Hf": 0.59, "Al": 0.0, "Lu": 0.01}, "threshold_shift_V": 0.478, "largest_force_left_eV_per_angstrom": 0.088, "dopants": {"Al": {"effective_coordination_number": 4.3, "oxygen_bond_angstrom": 1.8, "share_of_its_oxygens_on_Si": 0.5, "share_of_its_oxygens_on_Hf": 0.5}, "Lu": {"effective_coordination_number": 5.23, "oxygen_bond_angstrom": 2.224, "share_of_its_oxygens_on_Si": 0.35, "share_of_its_oxygens_on_Hf": 0.65}}, "Si_O_Si_bridges": 43, "oxygens_on_one_Si": 10, "O_O_bonds": 0}, "structure_from_the_learned_potentials": {"cell_angstrom": [10.5, 10.5, 28.0], "elements": "O Si Si O Si Si O O O O O O O O Si Si O Si O O Si O Si O O O O O O O O O Si Si Si Si O Si O O O O O O O O O Si Si Si O O Si O Si Si Si O O Si O Si O O O O O O O O Si O O O O Hf O Hf Hf O O Hf O O Hf O O O O O O O O O Hf O O O O Hf Hf O Hf Hf Hf O O Hf O Hf O O Hf Hf Hf O Hf O Hf Hf O Hf O O O O O O O O O O O O Hf O O Hf O O Hf Hf O O O O O Al Al Lu O Al Lu O O Lu O O O O O Lu O Al", "tags": "00111101010010011110101010000111100000111001111110000100010111100000100121211221211121122222111212121221122221222221121211111112212111122221121211111111111111111111", "positions_angstrom": [[3.792, 8.636, 7.508], [7.759, 6.128, 5.775], [9.717, 0.966, 9.212], [5.041, 10.287, 12.073], [10.464, 8.718, 8.716], [1.551, 10.212, 10.638], [2.529, 9.743, 5.579], [4.157, 4.866, 9.694], [0.84, 8.974, 7.382], [9.7, 7.32, 8.851], [9.82, 1.981, 7.91], [0.315, 0.647, 5.89], [1.002, 8.841, 9.959], [5.934, 2.507, 5.484], [5.158, 8.145, 8.249], [5.451, 1.25, 11.547], [8.545, 3.409, 11.575], [3.139, 1.301, 8.889], [4.498, 2.558, 11.401], [5.305, 6.587, 7.867], [0.944, 8.687, 13.125], [7.894, 6.068, 7.386], [6.844, 5.453, 12.988], [7.062, 10.428, 5.439], [6.673, 3.222, 9.479], [6.581, 5.103, 5.327], [7.075, 1.338, 7.637], [5.059, 8.904, 5.201], [7.426, 7.683, 5.366], [5.132, 8.574, 9.782], [4.415, 7.845, 12.124], [6.117, 0.854, 10.141], [7.597, 4.156, 10.454], [0.003, 4.905, 5.914], [1.467, 10.311, 6.663], [2.9, 5.617, 5.708], [6.392, 8.9, 7.506], [5.436, 4.038, 5.792], [2.554, 4.324, 11.773], [7.0, 8.498, 11.608], [8.569, 1.296, 10.305], [0.161, 3.307, 5.76], [8.515, 2.015, 5.588], [6.659, 5.07, 11.42], [1.58, 9.892, 12.217], [0.562, 0.918, 10.14], [2.747, 2.744, 9.505], [8.417, 1.815, 11.832], [6.105, 1.79, 8.827], [7.073, 1.446, 6.018], [10.377, 5.223, 7.512], [4.625, 1.343, 8.216], [3.629, 8.592, 5.872], [8.657, 5.027, 9.622], [6.535, 8.962, 5.867], [9.963, 1.967, 6.29], [4.356, 5.309, 8.132], [8.776, 1.306, 18.462], [9.2, 5.596, 5.192], [3.462, 3.682, 10.64], [3.011, 0.192, 10.094], [5.43, 8.793, 11.371], [9.407, 9.951, 8.719], [1.372, 5.433, 5.24], [4.016, 4.548, 5.121], [2.956, 5.472, 7.333], [5.168, 4.098, 7.407], [2.117, 0.875, 7.737], [9.243, 1.075, 12.929], [3.246, 7.139, 5.3], [9.157, 5.873, 8.365], [6.743, 1.793, 12.535], [4.332, 7.336, 22.879], [3.932, 0.616, 18.165], [0.834, 10.15, 22.834], [5.822, 10.251, 18.746], [4.356, 8.918, 19.275], [0.834, 3.53, 21.344], [4.334, 8.782, 21.357], [7.57, 6.33, 18.954], [6.086, 4.945, 20.863], [7.898, 7.763, 17.547], [7.871, 3.72, 19.172], [0.769, 8.845, 19.309], [4.333, 3.529, 21.347], [6.198, 9.041, 17.161], [2.793, 3.35, 17.092], [6.086, 10.195, 20.873], [0.833, 4.895, 22.819], [7.831, 10.149, 22.834], [7.836, 4.896, 22.819], [2.584, 4.944, 20.863], [5.071, 0.312, 15.282], [1.947, 6.202, 17.403], [2.51, 9.762, 18.727], [7.831, 2.092, 22.875], [8.111, 6.439, 13.27], [7.831, 7.336, 22.878], [7.786, 9.161, 19.191], [6.083, 6.192, 22.449], [4.245, 1.733, 16.459], [4.332, 2.09, 22.877], [0.834, 8.783, 21.36], [0.934, 2.664, 16.384], [7.808, 2.484, 17.29], [2.584, 2.415, 21.062], [9.584, 7.669, 21.068], [7.834, 8.783, 21.358], [9.582, 10.195, 20.878], [6.083, 4.96, 18.754], [6.083, 7.668, 21.066], [2.583, 10.196, 20.875], [9.583, 6.19, 22.449], [9.582, 0.948, 22.458], [2.583, 6.191, 22.449], [5.425, 5.965, 13.57], [9.475, 4.959, 18.704], [0.834, 2.092, 22.874], [9.772, 10.162, 18.65], [6.083, 0.944, 22.456], [2.457, 1.22, 15.726], [5.702, 9.006, 15.249], [7.743, 1.753, 15.343], [4.429, 3.784, 19.289], [9.457, 6.396, 17.308], [7.279, 4.234, 14.03], [7.052, 6.809, 15.942], [9.582, 2.416, 21.064], [4.338, 10.148, 22.831], [6.106, 1.504, 17.686], [4.334, 4.895, 22.82], [4.049, 7.907, 14.994], [4.579, 5.751, 17.678], [0.82, 4.108, 19.078], [1.946, 7.198, 15.747], [9.584, 4.944, 20.862], [6.082, 2.416, 21.063], [7.832, 3.531, 21.345], [2.584, 7.67, 21.067], [0.319, 6.3, 14.916], [2.764, 4.77, 18.523], [2.583, 0.946, 22.457], [1.072, 0.607, 18.074], [0.834, 7.336, 22.878], [5.118, 3.06, 15.107], [1.925, 7.358, 13.116], [6.748, 4.259, 16.946], [6.611, 2.592, 14.286], [8.144, 8.163, 12.853], [5.236, 5.263, 15.668], [10.488, 0.961, 15.85], [1.399, 10.344, 16.012], [1.474, 4.994, 13.465], [9.853, 8.559, 12.816], [3.082, 5.682, 14.65], [9.013, 0.054, 14.741], [0.981, 9.17, 14.702], [9.222, 9.226, 16.936], [2.215, 8.986, 16.864], [0.726, 3.544, 14.719], [7.447, 9.109, 14.224], [8.93, 5.496, 15.418], [9.562, 3.737, 16.955], [3.827, 6.964, 13.46]]}, "structure_after_r2SCAN": {"cell_angstrom": [10.5, 10.5, 28.0], "elements": "O Si Si O Si Si O O O O O O O O Si Si O Si O O Si O Si O O O O O O O O O Si Si Si Si O Si O O O O O O O O O Si Si Si O O Si O Si Si Si O O Si O Si O O O O O O O O Si O O O O Hf O Hf Hf O O Hf O O Hf O O O O O O O O O Hf O O O O Hf Hf O Hf Hf Hf O O Hf O Hf O O Hf Hf Hf O Hf O Hf Hf O Hf O O O O O O O O O O O O Hf O O Hf O O Hf Hf O O O O O Al Al Lu O Al Lu O O Lu O O O O O Lu O Al", "tags": "00111101010010011110101010000111100000111001111110000100010111100000100121211221211121122222111212121221122221222221121211111112212111122221121211111111111111111111", "positions_angstrom": [[3.792, 8.636, 7.508], [7.759, 6.128, 5.775], [9.695, 0.961, 9.198], [5.012, 10.275, 12.056], [10.465, 8.718, 8.717], [1.53, 10.244, 10.633], [2.529, 9.743, 5.579], [4.172, 4.873, 9.688], [0.84, 8.974, 7.382], [9.706, 7.316, 8.858], [9.82, 1.981, 7.91], [0.315, 0.647, 5.89], [0.999, 8.861, 9.959], [5.934, 2.507, 5.484], [5.158, 8.145, 8.249], [5.416, 1.235, 11.516], [8.533, 3.372, 11.54], [3.138, 1.306, 8.881], [4.474, 2.552, 11.363], [5.305, 6.587, 7.867], [0.865, 8.749, 13.1], [7.894, 6.068, 7.386], [6.806, 5.404, 12.927], [7.062, 10.428, 5.439], [6.668, 3.204, 9.452], [6.581, 5.103, 5.327], [7.075, 1.338, 7.637], [5.059, 8.904, 5.201], [7.426, 7.683, 5.366], [5.082, 8.589, 9.764], [4.383, 7.846, 12.095], [6.094, 0.828, 10.123], [7.594, 4.13, 10.422], [0.003, 4.905, 5.914], [1.467, 10.311, 6.663], [2.9, 5.617, 5.708], [6.392, 8.9, 7.506], [5.436, 4.038, 5.792], [2.527, 4.349, 11.695], [6.966, 8.476, 11.535], [8.521, 1.276, 10.259], [0.161, 3.307, 5.76], [8.515, 2.015, 5.588], [6.624, 5.027, 11.36], [1.53, 9.95, 12.212], [0.534, 0.937, 10.128], [2.74, 2.762, 9.459], [8.378, 1.778, 11.794], [6.1, 1.775, 8.821], [7.073, 1.446, 6.018], [10.377, 5.223, 7.512], [4.625, 1.343, 8.216], [3.629, 8.592, 5.872], [8.668, 5.01, 9.616], [6.535, 8.962, 5.867], [9.963, 1.967, 6.29], [4.356, 5.309, 8.132], [8.801, 1.22, 18.347], [9.2, 5.596, 5.192], [3.459, 3.684, 10.599], [2.995, 0.216, 10.098], [5.399, 8.79, 11.341], [9.402, 9.945, 8.703], [1.372, 5.433, 5.24], [4.016, 4.548, 5.121], [2.956, 5.472, 7.333], [5.168, 4.098, 7.407], [2.117, 0.875, 7.737], [9.203, 1.012, 12.865], [3.246, 7.139, 5.3], [9.157, 5.873, 8.365], [6.712, 1.774, 12.48], [4.257, 7.207, 22.735], [3.844, 0.501, 18.048], [0.759, 10.021, 22.69], [5.746, 10.116, 18.599], [4.289, 8.768, 19.123], [0.759, 3.401, 21.2], [4.259, 8.653, 21.213], [7.512, 6.206, 18.8], [6.011, 4.816, 20.719], [7.828, 7.626, 17.378], [7.803, 3.6, 19.041], [0.7, 8.713, 19.168], [4.258, 3.4, 21.203], [6.132, 8.925, 17.004], [2.709, 3.337, 16.923], [6.011, 10.066, 20.729], [0.758, 4.767, 22.675], [7.756, 10.02, 22.69], [7.761, 4.768, 22.676], [2.509, 4.815, 20.72], [4.934, 0.268, 15.195], [1.91, 6.143, 17.262], [2.46, 9.591, 18.581], [7.756, 1.963, 22.731], [8.085, 6.381, 13.167], [7.756, 7.208, 22.734], [7.722, 9.031, 19.04], [6.008, 6.063, 22.305], [4.127, 1.695, 16.379], [4.256, 1.961, 22.734], [0.759, 8.655, 21.216], [0.826, 2.734, 16.165], [7.747, 2.345, 17.186], [2.509, 2.286, 20.918], [9.509, 7.54, 20.924], [7.758, 8.654, 21.214], [9.507, 10.067, 20.734], [6.004, 4.838, 18.622], [6.008, 7.54, 20.922], [2.508, 10.067, 20.731], [9.508, 6.062, 22.306], [9.507, 0.819, 22.314], [2.508, 6.062, 22.305], [5.384, 5.925, 13.485], [9.388, 4.871, 18.574], [0.758, 1.963, 22.73], [9.668, 10.018, 18.526], [6.008, 0.816, 22.312], [2.348, 1.231, 15.606], [5.598, 8.999, 15.113], [7.651, 1.635, 15.25], [4.346, 3.66, 19.133], [9.429, 6.319, 17.189], [7.214, 4.173, 13.959], [7.024, 6.606, 15.828], [9.507, 2.288, 20.92], [4.262, 10.019, 22.687], [6.058, 1.359, 17.604], [4.259, 4.766, 22.676], [3.999, 7.828, 14.932], [4.524, 5.678, 17.57], [0.748, 4.024, 18.909], [1.907, 7.184, 15.638], [9.509, 4.815, 20.718], [6.006, 2.287, 20.919], [7.757, 3.402, 21.201], [2.509, 7.541, 20.923], [0.252, 6.376, 14.783], [2.698, 4.702, 18.394], [2.508, 0.818, 22.313], [0.985, 0.377, 17.841], [0.758, 7.207, 22.734], [5.023, 2.978, 14.982], [1.881, 7.444, 13.092], [6.6, 4.06, 16.85], [6.548, 2.529, 14.228], [8.097, 8.112, 12.78], [5.19, 5.163, 15.562], [10.375, 1.06, 15.731], [1.276, 10.386, 16.024], [1.359, 5.091, 13.29], [9.793, 8.556, 12.724], [2.998, 5.633, 14.495], [9.013, -0.081, 14.664], [0.777, 9.276, 14.654], [9.127, 9.148, 16.771], [2.206, 8.94, 16.685], [0.472, 3.695, 14.554], [7.372, 9.033, 14.144], [8.966, 5.386, 15.279], [9.45, 3.68, 16.817], [3.795, 6.921, 13.39]]}, "run_times": ["melt and quench of 2 cells with the learned potential PET-MAD, 64 runs (164 atoms): 1,995 to 9,779 s each on 4 vCPUs (AMD EPYC, Intel Xeon).", "r²SCAN relaxation, 128 runs (164 atoms): 112 to 1,323 s each on 16 vCPUs (AMD EPYC, Intel Xeon).", "HSE06 single point, 4 runs (164 atoms): 465 to 847 s each on 16 vCPUs (AMD EPYC, Intel Xeon)."]}